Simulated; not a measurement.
{"formula": "ZnBe2Se3", "space_group": "Cc", "property": "spontaneous polarisation and its reversal", "method": {"name": "r²SCAN, by the Berry phase along a path from a relaxed non-polar structure, at 0 K", "program": "The DFT code, with our own scripts for that structure, the path, the branch and the barrier", "known_error": "The error of these figures isn't known, since our tests against measurement counted no such run."}, "notes": ["Of six far references that were found, DFT was given only the two that a learned potential, PET-OMat, chose after relaxing each itself. No value here is the potential's.", "References were sought only in the crystal's primitive cell. An antipolar order that needs a larger cell wasn't tried, and could lie far lower, even below the crystal.", "The search can miss a real ferroelectric, as in our tests it did NaNO₂, which reverses by turning its groups.", "The remaining notes are on the crystal's structure and ground state.", "The gap in r²SCAN is typically 20 to 30% too narrow, by our tests."], "caution": "Some of these results are doubtful; see the notes after them.", "values": {"spontaneous_polarisation_μC_per_cm2": null, "switching_barrier_upper_bound_meV_per_atom": null, "polar_well_depth_upper_bound_meV_per_atom": null, "ideal_switching_field_upper_bound_MV_per_cm": null}, "structure": {"cell": {"a": 6.517, "b": 11.322, "c": 6.505, "beta": 109.1}, "sites": [["Zn", "4a", 0, 0.0863, 0], ["Be", "4a", -0.0002, 0.4167, 0.0014], ["Be", "4a", 0.002, 0.2543, 0.502], ["Se", "4a", 0.1047, 0.4183, 0.3682], ["Se", "4a", 0.1349, 0.2621, 0.8701], ["Se", "4a", 0.1394, 0.0951, 0.3934]], "relaxed_in": "r²SCAN", "starting_structure": "a calculated one from the Alexandria database"}, "ground_state": {"method": "r²SCAN", "program": "dft", "energy_above_hull_meV_per_atom": 14, "magnetic_order": "none"}, "notes_on_the_results": {"notes": ["This run failed a check, so its figures are only in these notes, as calculated, and aren't given as values. The route that was found is so long and so high that it says little of the crystal's own polarisation.", "The polarisation came out as 65.5 μC/cm², along [−1 0 −0.34]. The polarisation is the change from the reference, a non-polar structure halfway to the reversed crystal, on the one branch that the Berry phase follows over 10 points of a path from there to the crystal, which are interpolated and not relaxed. It is the charge that this route carries, and one that moves other atoms, or turns whole molecules, can give another size or the opposite sign.", "Relaxed with its symmetry held, the reference has space group C2/c, and came out 476 meV per atom above the crystal.", "With its own axes and origin, it has a = 7.01 Å, b = 11.393 Å, c = 6.853 Å and beta = 119.98°, with Zn at 4e (0, 0.0465, 0.25), Be at 8f (0.0839, 0.3115, 0.0062), Se at 4e (0, 0.247, 0.25), Se at 4e (0, 0.5559, 0.25) and Se at 4e (0, 0.8406, 0.25).", "From the reference to the crystal, the crystal's sites move along the polarisation by Zn +0.76, Be1 +0.27, Be2 +1.29, Se1 +0.13, Se2 −0.05 and Se3 −0.08 Å, measured from the mean of the Se atoms. The largest shift in any direction is 1.49 Å, of Be.", "Barrier to reversal: 476 meV per atom, since the reference is the top of the path. Another route could be easier.", "Ideal switching field: 171 MV/cm, from the path's steepest slope of the energy against the polarisation, with the whole crystal turning over at once. Real crystals switch at far lower fields, by moving the walls between domains, if they don't break down first.", "The path has a gap at every point that was calculated, and the reference's is 1.02 eV.", "Another reference, in space group C2/c, lies 377 meV per atom above the crystal, so the polar well is at most that deep. Its unrelaxed path's barrier is 549 meV per atom. By that route the polarisation would be 64.6 μC/cm² along [0.33 0 1], since other atoms end in other places, and so more or less charge is carried across the crystal.", "The search found only far references, which take a large shear, or a shift of over 1.2 Å for some atom or 0.56 Å as a root mean square. A real crystal may well not switch by so long a route.", "A path with a barrier of over 300 meV per atom doesn't show that a field could reverse the crystal."]}, "run_times": {"this_property": ["The learned potential PET-OMat, screening of polarisation-switching paths (12 atoms, 6 paths): 43 s on 4 vCPUs (AMD EPYC).", "r²SCAN relaxation, 4 runs (12 atoms): from 17 s (40 k-points, 3 steps) to 70 s (36 k-points, 16 steps) on 4 vCPUs (Intel Xeon), summing to 2.7 min.", "r²SCAN single point, 2 runs (12 atoms): 37 s (192 k-points) and 39 s (180 k-points) on 4 vCPUs (Intel Xeon).", "r²SCAN single point with band energies, 2 runs (12 atoms): 12 s (40 k-points, bands at 98 k-points) and 12 s (45 k-points, bands at 69 k-points) on 16 vCPUs (Intel Xeon).", "r²SCAN single point with band energies, 4 runs (12 atoms): from 18 s (40 k-points, bands at 10 k-points) to 31 s (45 k-points, bands at 54 k-points) on 4 vCPUs (Intel Xeon), summing to 96 s.", "r²SCAN single point with Berry-phase polarisation, 11 runs (12 atoms): from 29 s to 57 s (both of those: 5×5×5 k-mesh) on 4 vCPUs (Intel Xeon), summing to 7.8 min.", "r²SCAN single point with Berry-phase polarisation, 9 runs (12 atoms, 6×6×6 k-mesh): 12 to 27 s each on 16 vCPUs (Intel Xeon), summing to 2.6 min.", "Together these used 1.8 vCPU-hours."]}}